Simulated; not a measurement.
{"formula": "Nb4InC2O", "space_group": "P-6m2", "property": "relaxed structure and formation energy", "method": {"name": "r²SCAN", "program": "dft", "known_error": "On alloys and other crystals with few anions or none in our tests, it missed measured formation enthalpies by 0.05 eV per atom and volumes by 1.5% on average. Its competing phases and elements may have used any of our builds. Put on one zero, their energies agreed within 0.13 meV per atom in nine of ten, but about one magnetic run in fifty ended in another state."}, "notes": ["A learned potential took the relaxation's first steps, and DFT finished it. No distortion of lower symmetry was looked for, except any that an order of spins or orbitals brings, so the crystal may be unstable against one.", "The hull is built from a list of measured and predicted phases of these elements, in the same method. Most of those were relaxed by a learned potential and then loosely by DFT, which in a few left the potential's cell as it was.", "In our tests the cohesive energies of 22 transition metals missed by 0.4 eV per atom on average, and a compound carries its elements' errors in proportion.", "The states at the Fermi level are averaged over about 0.1 eV.", "A label such as Nb1 counts that element's sites, in the structure's order.", "Our list of phases has no other structure of this formula, so none was compared."], "values": {"formation_energy_eV_per_atom": -0.896, "energy_above_hull_meV_per_atom": 104, "cohesive_energy_eV_per_atom": 6.67, "band_gap_eV": 0.0, "states_at_fermi_level_per_eV_per_atom": 0.35, "unenhanced_sommerfeld_coefficient_mJ_per_K2_per_mol_of_atoms": 0.82, "density_g_per_cm3": 7.96, "volume_Å3_per_atom": 13.72, "magnetic_order": "none", "dimensions_of_bonding": 3, "is_polar": false, "nearest_neighbours_Å": {"Nb–C": 2.16, "Nb–O": 2.39, "Nb–In": 3.05}, "neighbours": {"Nb1": "3 C at 2.16 Å, 3 O at 2.39 Å and 10 Nb (3 at 2.93, 1 at 3.04 and 6 at 3.19 Å) [NbC₃O₃ octahedron, angles 84 to 95°]", "Nb2": "3 C at 2.17 Å, 9 Nb (3 at 2.93 and 6 at 3.19 Å) and 3 In at 3.05 Å", "In": "6 Nb at 3.05 Å and 6 In at 3.19 Å [anticuboctahedron]", "C": "6 Nb (3 at 2.16 and 3 at 2.17 Å)", "O": "6 Nb at 2.39 Å"}, "lowest_mixture_of_other_formulas": [{"formula": "Nb2InC", "space_group": "P6_3/mmc", "share_of_atoms": 0.5, "formation_energy_eV_per_atom": -0.525, "structure_is_from": "the Materials Project"}, {"formula": "Nb6C5", "space_group": "C2/m", "share_of_atoms": 0.275, "formation_energy_eV_per_atom": -0.699, "structure_is_from": "the Materials Project"}, {"formula": "Nb2O3", "space_group": "R-3", "share_of_atoms": 0.125, "formation_energy_eV_per_atom": -2.586, "structure_is_by_analogy": true}, {"formula": "NbO", "space_group": "Pm-3m", "share_of_atoms": 0.1, "formation_energy_eV_per_atom": -2.218, "structure_is_from": "the Materials Project"}], "energy_above_that_mixture_meV_per_atom": 104}, "structure": {"cell": {"a": 3.188, "c": 12.47}, "sites": [["Nb", "2g", 0, 0, 0.3781], ["Nb", "2h", "1/3", "2/3", 0.1952], ["In", "1a", 0, 0, 0], ["C", "2i", "2/3", "1/3", 0.2867], ["O", "1d", "1/3", "2/3", 0.5]], "relaxed_in": "r²SCAN", "before_relaxation": {"source": "a calculated one from the Open Quantum Materials Database", "space_group": "P-6m2", "cell": {"a": 3.195, "c": 12.602}, "sites": [["Nb", "2g", 0, 0, 0.3772], ["Nb", "2h", "1/3", "2/3", 0.1941], ["In", "1a", 0, 0, 0], ["C", "2i", "2/3", "1/3", 0.2855], ["O", "1d", "1/3", "2/3", 0.5]]}}, "notes_on_the_results": {"notes": ["Through its 3 C and 3 O, Nb1 shares a face with 1 Nb, edges with 9 Nb, and corners with 9 Nb (Nb–C/O–Nb 135 to 180°). Through its 3 C, Nb2 shares edges with 3 Nb, and corners with 9 Nb (Nb–C–Nb 95 to 180°). That count leaves out In.", "The formation energy is relative to bcc Nb, tetragonal In, graphite and O₂ molecules.", "No lower state came from starting with parallel or opposed spins."]}, "run_times": {"relaxation_and_ground_state": ["The learned potential PET-MAD, first guess at the structure, which DFT may not use (8 atoms): 11 s on 4 vCPUs (Intel Xeon).", "r²SCAN single point, 11 runs: from 8 s (8 atoms, 484 k-points, light settings) to 48 s (16 atoms, 242 k-points, spin-polarised, light settings) on 4 vCPUs (Intel Xeon), summing to 3.5 min.", "r²SCAN single point, 2 runs (16 atoms, spin-polarised, light settings): 9 s (216 k-points) and 27 s (288 k-points) on 16 vCPUs.", "r²SCAN relaxation (8 atoms, 432 k-points, 6 steps): 26 s on 4 vCPUs (Intel Xeon).", "r²SCAN single point with band energies (8 atoms, 576 k-points, bands at 204 k-points): 29 s on 4 vCPUs (Intel Xeon).", "Together these used 28 vCPU-minutes."]}}